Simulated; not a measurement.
{"formula": "ScTi3Fe8", "space_group": "R3m", "property": "magnetic ground state among collinear orders", "method": {"name": "r²SCAN", "program": "dft", "known_error": "On metals of V to Ni other than oxides and halides in our tests, it told rightly whether a magnet has a net moment or is an antiferromagnet in 82 of 96, made strong magnets' net moments 14% too large on average, and gave moments to 13 of 22 that have no magnetic order. Its competing phases and elements may have used any of our builds. Put on one zero, their energies agreed within 0.13 meV per atom in nine of ten, but about one magnetic run in fifty ended in another state."}, "notes": ["The moments are spins alone, and a site's is that within a sphere whose radius is about 0.4 of its atom's shortest bond.", "A label such as Ti1 counts that element's sites, in the structure's order.", "Moments that are too large can reverse the polarisation's sign, as they do in iron.", "r²SCAN puts the magnetic metals Cr, Fe and Co too low in energy beside many of their compounds, so one that has been made can seem unstable, most of all where that element is among its competing phases.", "In our tests r²SCAN made most magnetic metals' net moments too large, a few by over half. A weak moment can be several times too large, and even a large one may not be real."], "caution": "Some of these results are doubtful; see the notes after them.", "structure": {"cell": {"a": 4.871, "c": 23.869}, "sites": [["Sc", "3a", 0, 0, 0], ["Ti", "3a", 0, 0, 0.1256], ["Ti", "3a", 0, 0, 0.4998], ["Ti", "3a", 0, 0, 0.6241], ["Fe", "3a", 0, 0, 0.3124], ["Fe", "3a", 0, 0, 0.8125], ["Fe", "9b", 0.1662, 0.8338, 0.3968], ["Fe", "9b", 0.1671, 0.8329, 0.8948]], "relaxed_in": "r²SCAN", "starting_structure": "a guess, made by putting other elements into another crystal's structure, and relaxing or resizing it with learned potentials"}, "values": {"magnetic_order": "ferrimagnetic", "kind_of_order_is_decided_in_this_method": true, "net_moment_μB_per_formula_unit": 13.41, "magnetisation_T": 0.96, "site_moments_μB": {"Sc": -0.55, "Ti1": -1.19, "Ti2": -1.13, "Ti3": -1.29, "Fe1": 2.51, "Fe2": 2.52, "Fe3": 2.5, "Fe4": 2.52}, "spin_polarisation_at_fermi_level_percent": -14, "list_of_orders": [{"order": "the ground state's order (spins opposed in none of the Fe2–Fe4 pairs at 2.42 Å, none of the Fe2–Fe3 pairs at 2.42 Å, none of the Fe1–Fe4 pairs at 2.45 Å, none of the Fe1–Fe3 pairs at 2.45 Å and all of the Fe4–Ti1 pairs at 2.82 Å)", "energy_meV_per_magnetic_atom": 0}, {"order": "spins opposed in none of the Fe2–Fe4 pairs at 2.42 Å, none of the Fe2–Fe3 pairs at 2.42 Å, none of the Fe1–Fe4 pairs at 2.45 Å, all of the Fe1–Fe3 pairs at 2.45 Å and all of the Fe4–Ti1 pairs at 2.82 Å", "energy_meV_per_magnetic_atom": 91}, {"order": "spins opposed in all of the Fe2–Fe4 pairs at 2.42 Å, none of the Fe2–Fe3 pairs at 2.42 Å, none of the Fe1–Fe4 pairs at 2.45 Å, none of the Fe1–Fe3 pairs at 2.45 Å and none of the Fe4–Ti1 pairs at 2.82 Å (0.2 to 1.3 μB on Ti)", "energy_meV_per_magnetic_atom": 92}]}, "ground_state": {"method": "r²SCAN", "program": "dft", "energy_above_hull_meV_per_atom": 1}, "notes_on_the_results": {"notes": ["By their coarse meshes of k-points, the list's energies can be several meV off.", "The polarisation is averaged over about 0.1 eV, and is negative since it favours the minority spin.", "Spins are parallel out to 2.45 Å, and opposed in all of the Fe4–Ti3 pairs at 2.86 Å and in all of the Fe1–Ti3 pairs at 2.86 Å. That leaves out the Ti atoms with smaller moments.", "This is the lowest state found from 54 collinear starts. The list's distances and energies, per magnetic atom, are from rougher runs with fewer k-points, on the structure relaxed from parallel spins. Some spins of a parallel start turned over by themselves, so there is no relaxed parallel state to compare with. The list leaves out further states, from +92 up. The atoms that count as magnetic here are 1/3 of the Ti and all of the Fe."]}}